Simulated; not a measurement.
{"formula": "Cs4U(SCN)8", "space_group": "P4/n", "property": "orbital make-up of the electronic states", "method": {"name": "r²SCAN+rVV10, with Löwdin's projections of the states", "program": "our DFT code", "known_error": "In our tests on 61 crystals, our DFT code and VASP agreed within 0.05 eV on a centre and 1 point on a share nine times in ten, but another choice of orbitals often changes a share by 10 to 60% of itself, and typically moves a centre by 0.1 eV, or by 0.3 for an early metal's d and 0.7 for a metal's p."}, "notes": ["Our DFT code projects the states on free atoms' orbitals, made orthogonal by Löwdin's method, and our own script averages over energy, so counts and shares are approximate.", "A shell's centre is the mean energy of the middle 80% of its filled states, over all its element's atoms, and its marks are the means around their 10% and 90% points. Its count includes its share of the bonds, so a formally empty shell has one too.", "What a shell has below the lowest energy that is counted, as in the 2s bands of N, O and F, is left out, so its count can be short.", "Energies are from the valence-band top, and states are counted down to −12 eV, or −17 for Cs 5p. A shell may have gaps between its marks, so its centre is a mean and needn't be a level. Weight in a distant band can pull a mark far out, and the centre too.", "In reality the 5f states of U are much changed by spin–orbit coupling and by correlation, which are left out, so their figures are only a rough guide.", "The shares of the highest filled and the lowest empty state are means over any states that are degenerate with them. Those within 0.3 eV can differ, since a flatter band nearby can outweigh that state.", "The rest of the states lies in shells that aren't named, such as most elements' outer s, or in no orbital, as between the atoms. Most metals' empty p shells aren't projected on, so their neighbours' counts and shares take in part of that weight.", "The empty d shell of Cs isn't projected on, so the other atoms' shares take in part of that weight.", "The d shell of U is wide enough to take in part of the neighbours' states, so its weight in the filled states can be too high.", "These states are calculated without spin–orbit coupling, which would split Cs 5p.", "The remaining notes are on the crystal's structure and ground state.", "A partly filled 5f shell has several states in r²SCAN, and a calculation can end in one that is up to 0.1 eV per atom above the lowest, with another gap and another ranking of the magnetic orders.", "The ground state's moments on uranium are the spins alone, without the orbital moments that spin–orbit coupling brings. The real moments on uranium, and their order, may be quite different, or they may vanish.", "r²SCAN puts the filled 5f levels of uranium too high and the empty ones too low, so the real gap may be much wider than r²SCAN's.", "With spin–orbit coupling a gap in r²SCAN+rVV10 is usually too narrow, so it needn't be nearer the real one than the gap without.", "r²SCAN+rVV10 can choose the wrong magnetic order, or give one to a crystal that really has none."], "caution": "The crystal's structure or ground state is in some doubt; see the notes after the results.", "values": {"filled_shells": {"Cs 5p": {"electrons_per_atom": 6.0, "centre_eV": -8.31, "lower_mark_eV": -8.4, "upper_mark_eV": -7.6}, "U 6d": {"electrons_per_atom": 1.7, "centre_eV": -6.13, "lower_mark_eV": -7.4, "upper_mark_eV": -2.8}, "U 5f": {"electrons_per_atom": 2.7, "centre_eV": -0.86, "lower_mark_eV": -5.3, "upper_mark_eV": 0.0}, "C 2p": {"electrons_per_atom": 2.1, "centre_eV": -4.98, "lower_mark_eV": -6.0, "upper_mark_eV": -4.5}, "N 2p": {"electrons_per_atom": 3.6, "centre_eV": -4.35, "lower_mark_eV": -6.9, "upper_mark_eV": -1.3}, "S 3p": {"electrons_per_atom": 4.3, "centre_eV": -2.84, "lower_mark_eV": -6.7, "upper_mark_eV": -1.2}}, "shares_within_0.3_eV_of_the_valence_band_top_percent": {"U 5f": 84, "S 3p": 8, "C 2p": 3, "N 2p": 3, "the rest": 1}, "shares_within_0.3_eV_of_the_conduction_band_bottom_percent": {"U 5f": 86, "S 3p": 5, "C 2p": 5, "U 6d": 2, "N 2p": 1, "the rest": 1}, "shares_of_the_highest_filled_state_percent": {"U 5f": 84, "S 3p": 9, "N 2p": 3, "C 2p": 3, "the rest": 1}, "shares_of_the_lowest_empty_state_percent": {"U 5f": 79, "C 2p": 8, "S 3p": 7, "U 6d": 4, "N 2p": 1, "the rest": 2}, "other_spins_edge_below_the_valence_band_top_eV": 1.07, "other_spins_edge_above_the_conduction_band_bottom_eV": 0.8, "top_and_bottom_have_opposite_spins": false}, "structure": {"origin_choice": 2, "cell": {"a": 11.642, "c": 11.269}, "sites": [["Cs", "8g", 0.0899, 0.6082, 0.2454], ["U", "2c", 0.25, 0.25, 0.3064], ["C", "8g", 0.0013, 0.3478, 0.1407], ["C", "8g", 0.0213, 0.1687, 0.4986], ["N", "8g", 0.0841, 0.1983, 0.4223], ["N", "8g", 0.086, 0.3207, 0.1909], ["S", "8g", 0.067, 0.8757, 0.4015], ["S", "8g", 0.117, 0.6161, 0.9245]], "relaxed_in": "r²SCAN+rVV10", "starting_structure": "a calculated one from the Open Quantum Materials Database"}, "ground_state": {"method": "r²SCAN+rVV10", "program": "our DFT code", "energy_above_hull_meV_per_atom": 139, "magnetic_order": "ferromagnetic", "kind_of_order_is_decided_in_this_method": false}, "notes_on_the_results": {"notes": ["The highest energy at which Cs 5p holds most of the states is −8.17 eV, and the next band begins 0.20 eV above that.", "The remaining notes are on the crystal's structure and ground state.", "The magnetic order is undecided, since the lowest states are too close to rank with confidence. The spins lie 9.3 Å or more apart and hardly couple, so they would be paramagnetic at all but the lowest temperatures.", "The ground state's band edges weren't searched for again with spin–orbit coupling, so its gap with that may be too wide."]}, "run_times": {"this_property": ["Our DFT code, r²SCAN+rVV10 single point with density of states (58 atoms, 3×3×3 k-mesh, 5×5×5 k-mesh for the density of states, spin-polarised): 6.4 min on 16 vCPUs (AMD EPYC)."]}}